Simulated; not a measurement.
{"formula": "Sr6Bi2NS", "space_group": "Fm-3m", "property": "Bader charges", "method": {"name": "r²SCAN+rVV10, with Bader's analysis of the density", "program": "our DFT code", "known_error": "In our tests on over 100 crystals, our DFT code's and VASP's mean charges of an element differed by 0.01 e in the median, and by about 0.3 e at most, in perchlorates, where our DFT code's match a calculation with all the electrons."}, "notes": ["A Bader charge is not an oxidation state: in a salt it's usually smaller, and in an alloy it also counts how the atoms share the space.", "Our own script averages the atoms' charges, and gives any maximum of the density on a bond between two like atoms of a non-metal or metalloid to those atoms.", "Electrons between the atoms, as in an electride, count as an atom's unless the density has a maximum there.", "The values leave out spin–orbit coupling."], "structure": {"cell": {"a": 10.829}, "sites": [["Sr", "24e", 0.2358, 0, 0], ["Bi", "8c", 0.25, 0.25, 0.25], ["N", "4a", 0, 0, 0], ["S", "4b", 0.5, 0.5, 0.5]], "relaxed_in": "r²SCAN+rVV10", "starting_structure": "a calculated one from the Alexandria database"}, "values": {"mean_charges_e": {"Sr": 1.33, "Bi": -2.17, "N": -2.04, "S": -1.59}, "mean_basin_volumes_Å3": {"Sr": 21.9, "Bi": 66.8, "N": 20.4, "S": 31.9}}, "ground_state": {"method": "r²SCAN+rVV10", "program": "our DFT code", "energy_above_hull_meV_per_atom": 94, "magnetic_order": "none"}, "notes_on_the_results": {"notes": ["The remaining notes are on the crystal's structure and ground state.", "The crystal's relaxation began in space group I4/mmm with 10 atoms in the primitive cell, and ended within 0.03 Å of the higher symmetry of space group Fm-3m."]}, "run_times": {"this_property": ["Our DFT code, r²SCAN+rVV10 single point with Bader charges (10 atoms, 7×7×7 k-mesh): 36 s on 4 vCPUs (AMD EPYC)."]}}